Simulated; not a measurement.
{"formula": "K2Yb2BiAs", "space_group": "P4mm", "property": "spin–orbit splittings at the band edges", "method": {"name": "r²SCAN with spin–orbit coupling", "program": "dft", "known_error": "In our tests on 11 semiconductors with no atom heavier than tellurium, r²SCAN's split-off energies were typically 5% under the measured ones (in Carrier and Wei, arXiv:cond-mat/0403409), while its gaps are usually too narrow, and its spin splittings have had only one test against measurement (Sakano et al., arXiv:1205.3005)."}, "notes": ["The bands, and so the gap, were made self-consistent with spin–orbit coupling, with no atom moved.", "The remaining notes are on the crystal's structure and ground state.", "r²SCAN binds trivalent Yb too weakly, by about 0.6 eV for each Yb atom beyond its usual error, and divalent YbCl₂ by 0.4, in our tests against measurement.", "r²SCAN puts ytterbium's filled 4f states too high, so the real gap may be much wider than r²SCAN's.", "With spin–orbit coupling a gap in r²SCAN+rVV10 is usually too narrow, so it needn't be nearer the real one than the gap without."], "structure": {"cell": {"a": 5.116, "c": 8.145}, "sites": [["K", "1a", 0, 0, 0], ["K", "1b", 0.5, 0.5, 0.2581], ["Yb", "2c", 0.5, 0, 0.6512], ["Bi", "1a", 0, 0, 0.4226], ["As", "1b", 0.5, 0.5, 0.8266]], "relaxed_in": "r²SCAN+rVV10", "starting_structure": "a calculated one from the Open Quantum Materials Database"}, "values": {"r²SCAN_gap_without_the_coupling_eV": 0.12, "r²SCAN_gap_with_the_coupling_eV": 0.0}, "ground_state": {"method": "r²SCAN+rVV10", "program": "dft", "energy_above_hull_meV_per_atom": 93, "magnetic_order": "none"}, "notes_on_the_results": {"notes": ["With the coupling any gap is under 0.05 eV in this functional, so there are no band edges to tell of.", "The remaining notes are on the crystal's structure and ground state.", "Spin–orbit coupling takes the ground state's density of states at the Fermi level from 0.00 to 10.14 per eV per atom."]}, "run_times": {"this_property": ["r²SCAN single point, 2 runs (6 atoms): 12 s (75 k-points) and 20 s (192 k-points) on 4 vCPUs (Intel Xeon).", "r²SCAN single point with band energies, 2 runs (6 atoms, 100 k-points): 16 s (bands at 13 k-points) and 29 s (bands at 65 k-points) on 4 vCPUs (Intel Xeon).", "r²SCAN+SOC single point with band energies (6 atoms, 64 k-points, with a search for the band edges over many further k-points): 31 s on 16 vCPUs (Intel Xeon).", "Together these used 13 vCPU-minutes."]}}